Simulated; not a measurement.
{"formula": "Ba4PtCuZn2", "space_group": "P-6m2", "property": "orbital make-up of the electronic states", "method": {"name": "r²SCAN+rVV10, with Löwdin's projections of the states", "program": "our DFT code", "known_error": "In our tests on 61 crystals, our DFT code and VASP agreed within 0.05 eV on a centre and 1 point on a share nine times in ten, but another choice of orbitals often changes a share by 10 to 60% of itself, and typically moves a centre by 0.1 eV, or by 0.3 for an early metal's d and 0.7 for a metal's p."}, "notes": ["Our DFT code projects the states on free atoms' orbitals, made orthogonal by Löwdin's method, and our own script averages over energy, so counts and shares are approximate.", "The values leave out spin–orbit coupling."], "caution": "The crystal's structure or ground state is in some doubt; see the notes after the results.", "values": {"filled_shells": null, "shares_at_the_fermi_level_percent": null}, "structure": {"cell": {"a": 4.507, "c": 16.619}, "sites": [["Ba", "2g", 0, 0, 0.3731], ["Ba", "2h", "1/3", "2/3", 0.126], ["Pt", "1e", "2/3", "1/3", 0], ["Cu", "1f", "2/3", "1/3", 0.5], ["Zn", "1a", 0, 0, 0], ["Zn", "1d", "1/3", "2/3", 0.5]], "relaxed_in": "r²SCAN+rVV10", "starting_structure": "a calculated one from the Open Quantum Materials Database"}, "ground_state": {"method": "r²SCAN+rVV10", "program": "our DFT code", "energy_above_hull_meV_per_atom": 22, "magnetic_order": "ferromagnetic", "kind_of_order_is_decided_in_this_method": false}, "notes_on_the_results": {"notes": ["A run for this analysis departs from the ground state's: a moment differs by 0.15 μB. So one of the two isn't converged, or they are in different states. For that reason its figures, which follow, don't count as the crystal's values. Filled states per atom, of the shells that this analysis covers, with their centre, and in brackets their mean energies around the 10% and the 90% mark: Ba 5p, 6.0 electrons at −14.28 eV (−14.48 to −14.10); Pt 5d, 9.5 electrons at −3.07 eV (−4.02 to −2.42); Cu 3d, 9.9 electrons at −3.03 eV (−3.24 to −2.77); Zn 3d, 10.0 electrons at −7.46 eV (−7.54 to −7.40). Energies are from the Fermi level, and states are counted down to −12 eV, or −17 for Ba 5p and Zn 3d. A shell may have gaps between its marks, and a little weight in a distant band can pull either one far out.", "A run for this analysis departs from the ground state's: a moment differs by 0.15 μB. So one of the two isn't converged, or they are in different states. For that reason its figures, which follow, don't count as the crystal's values. States at the Fermi level, per eV and per atom of each element: Ba 5d 1.257, Pt 5d 0.224, Cu 3d 0.068 and Zn 3d 0.006. So the states there are 65% Ba 5d, 3% Pt 5d, 1% Cu 3d and 32% in other orbitals. The d shell of Ba is wide enough to take in part of its neighbours' states, so its share can be too high. All the states, of both spins, per eV and atom: 0.974 at the Fermi level. Below it they average 0.680 over 0.3 eV and 0.497 over 1.5 eV, and above it 0.936 and 1.185. Within 1.5 eV of the Fermi level, and averaged over about 0.1 eV, that density is highest (1.75) at +0.90 eV. It is lowest (0.21) at −1.05 eV.", "The remaining notes are on the crystal's structure and ground state.", "The magnetic order is undecided, since a rougher run with opposed spins, which are slight within the atomic spheres, ended near or below parallel spins and wasn't followed up. DFT often gives a metal weak moments that the real one lacks, so this one's may not be real."]}, "run_times": {"this_property": ["Our DFT code, r²SCAN+rVV10 single point with density of states, 4 runs (8 atoms, 1,156-point k-mesh for the density of states, spin-polarised): from 2.1 min (243 k-points) to 3.3 min (784 k-points) on 16 vCPUs (AMD EPYC), summing to 11 min.", "Of these, the runs added for the analysis of the shells (methods run: r²SCAN+rVV10) used 82 vCPU-minutes.", "Of these, the runs added for the analysis of the Fermi level (methods run: r²SCAN+rVV10) used 87 vCPU-minutes.", "A calculation may also rest on runs that weren't added for it."]}}